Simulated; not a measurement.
{"formula": "Sc3Ir4Al", "space_group": "Pmmm", "property": "Mössbauer parameters", "of": {"nucleus": "193Ir"}, "method": {"name": "r²SCAN", "program": "dft", "known_error": "These runs use's own PAW data, which differ from the ground state's."}, "notes": ["Spin–orbit coupling is left out, which can move the gradients at and beside Ir. In our tests it moved some heavy elements' by next to nothing, and Bi's in Bi₂Se₃ by over half."], "caution": "Some of these results are doubtful; see the notes after them.", "structure": {"cell": {"a": 3.178, "b": 4.454, "c": 8.899}, "sites": [["Sc", "1a", 0, 0, 0], ["Sc", "2r", 0, 0.5, 0.2562], ["Ir", "1f", 0.5, 0.5, 0], ["Ir", "1h", 0.5, 0.5, 0.5], ["Ir", "2s", 0.5, 0, 0.2611], ["Al", "1c", 0, 0, 0.5]], "relaxed_in": "r²SCAN", "starting_structure": "a calculated one from the Alexandria database"}, "values": {"sites": {"Ir1": {"isomer_shift_mm_per_s": 1.18, "quadrupole_splitting_mm_per_s": 0.26, "Vzz_1e21_V_per_m2": 1.68, "asymmetry": 0.23, "Vzz_axis": "along b"}, "Ir2": {"isomer_shift_mm_per_s": 0.04, "quadrupole_splitting_mm_per_s": -1.82, "Vzz_1e21_V_per_m2": -11.5, "asymmetry": 0.39, "Vzz_axis": "along b"}, "Ir3": {"isomer_shift_mm_per_s": 0.54, "quadrupole_splitting_mm_per_s": -0.97, "Vzz_1e21_V_per_m2": -6.27, "asymmetry": 0.06, "Vzz_axis": "along c"}}, "mean_isomer_shift_mm_per_s": 0.57}, "ground_state": {"method": "r²SCAN", "program": "dft", "energy_above_hull_meV_per_atom": 26, "magnetic_order": "none"}, "notes_on_the_results": {"notes": ["The parameters are for atoms at rest. Velocities are for the γ ray of 73 keV. The splitting has the sign of eQVzz, for the ground level's tabulated quadrupole moment Q of +751 mb (Stone, IAEA, INDC(NDS)-0833, 2021). A site's number counts its element's sites in the structure's order.", "At Ir1, a coarser mesh of k-points changes the quadrupole splitting by 0.03 mm/s.", "By Löwdin's projections in the DFT code, Ir1's d orbitals hold 8.10 electrons, and dxy + dx²−y² − (dxz + dyz)/2 − dz² is 0.00, with z along the axis of Vzz; Ir2's d orbitals hold 8.14 electrons, and dxy + dx²−y² − (dxz + dyz)/2 − dz² is +0.02, with z along the axis of Vzz; Ir3's d orbitals hold 8.12 electrons, and dxy + dx²−y² − (dxz + dyz)/2 − dz² is 0.00, with z along the axis of Vzz. These counts move charge from anions to cations, so they compare only between sites with like neighbours, and to about 0.03 electron. A positive imbalance makes Vzz more positive, but uneven p orbitals, which aren't counted, often outweigh it.", "The isomer shift is against Ir metal, from the density at the nucleus by a straight line that is fitted to the measured shifts of 7 sites. So few sites make the known error itself unsure, and five of them are complex ions, which we calculated in salts of our own choice."]}, "run_times": {"this_property": ["r²SCAN single point with electric field gradients (8 atoms, 3,136 k-points): 58 s on 4 vCPUs (Intel Xeon).", "r²SCAN single point with electric field gradients on a coarser k-mesh as a check (8 atoms, 1,400 k-points): 2.0 min on 4 vCPUs (Intel Xeon).", "r²SCAN single point (8 atoms, 704 k-points): 31 s on 4 vCPUs (AMD EPYC).", "Together these used 14 vCPU-minutes."]}}